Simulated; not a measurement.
{"formula": "Tb4Co3Ga16", "space_group": "P4/mmm", "property": "plasma frequency and Fermi velocity", "method": {"name": "r²SCAN", "program": "Our DFT code and BoltzTraP2 26.3.1", "known_error": "In our tests on 28 metals, its plasma frequencies missed the measured ones by 13% in the median and were mostly too high, most of all in the magnets Fe and FeSn, at 1.7 and 2.6 times the measured."}, "notes": ["BoltzTraP2 interpolated the bands from 147 irreducible k-points. The sums over the Fermi surface are at 300 K, without spin–orbit coupling. The plasma frequency is Drude's, unscreened. All electrons are taken to have one mean free path λ, which isn't calculated. Correlations that make electrons heavier are left out.", "The remaining notes are on the crystal's structure and ground state.", "Tb is calculated as trivalent, with its 4f electrons held in the core, so their moment and levels are left out. Its PAW file is pslibrary's, regenerated with an added f projector that was set by agreement with VASP."], "structure": {"cell": {"a": 5.978, "c": 11.017}, "sites": [["Tb", "4i", 0, 0.5, 0.1954], ["Co", "1a", 0, 0, 0], ["Co", "2e", 0, 0.5, 0.5], ["Ga", "2g", 0, 0, 0.2191], ["Ga", "2h", 0.5, 0.5, 0.1931], ["Ga", "4j", 0.2809, 0.2809, 0], ["Ga", "8r", 0.2492, 0.2492, 0.3854]], "relaxed_in": "r²SCAN", "starting_structure": "a calculated one from the Materials Project"}, "values": {"plasma_frequency_eV": 2.73, "rms_fermi_velocity_1e5_m_per_s": 5.64, "resistivity_times_mean_free_path_1e-16_ohm_m2": 39.4, "lowest_plasma_frequency_eV": 1.55, "highest_plasma_frequency_eV": 3.16, "resistivity_times_mean_free_path_along_best_axis_1e-16_ohm_m2": 30.2, "resistivity_times_mean_free_path_along_worst_axis_1e-16_ohm_m2": 101}, "ground_state": {"method": "r²SCAN", "program": "our DFT code", "energy_above_hull_meV_per_atom": 0, "magnetic_order_without_4f_moments": "none"}, "notes_on_the_results": {"notes": ["The plasma frequency is 3.16 eV in the ab plane and 1.55 along c, with a root mean square of 2.73. On their own k-mesh, these sums have 0.15 states per eV and atom at the Fermi level.", "The resistivity times λ is 30.2 × 10⁻¹⁶ Ω m² in the ab plane and 101 along c, with a harmonic mean of 39.4."]}, "run_times": {"this_property": ["Our DFT code, r²SCAN single point with band energies, 5 runs (23 atoms, 128 k-points): from 17 s (bands at 30 k-points) to 91 s (bands at 320 k-points) on 16 vCPUs (AMD EPYC), summing to 4.3 min.", "BoltzTraP2, band interpolation and Boltzmann transport, 3 runs (23 atoms, 9 bands): from 3 s (30 irreducible k-points) to 4 s (147 irreducible k-points) on 4 vCPUs (AMD EPYC), summing to 10 s.", "Together these used 69 vCPU-minutes."]}}